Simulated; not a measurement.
{"formula": "NaLiPo", "space_group": "P4/nmm", "property": "effective masses", "method": {"name": "r²SCAN+rVV10 without spin–orbit coupling or phonons, as the bare bands' conductivity masses, averaged over each edge's carriers at 300 K", "program": "The DFT code and BoltzTraP2 26.3.1"}, "notes": ["A carrier's mass is the harmonic mean over directions.", "The distance to the next band is the least at one k-point, among the states within 0.1 eV of the edge.", "Spin–orbit coupling on its heavy atoms can change the masses markedly.", "Coordinates of k are in the reciprocal axes of the conventional cell.", "The remaining notes are on the crystal's structure and ground state.", "Nearly all the compounds of Po from which the hull is built are copies of like elements' compounds, so a missing competing phase is likelier than usual.", "Without spin–orbit coupling, the gap in r²SCAN+rVV10 of a compound of Pb, Bi or Po can be far wider than the real one, as it is in PbTe and Bi₂Te₃.", "With spin–orbit coupling a gap in r²SCAN+rVV10 is usually too narrow, so it needn't be nearer the real one than the gap without."], "caution": "Some of these results are doubtful; see the notes after them.", "values": {"electron_mass_mₑ": 0.16, "electron_masses_by_direction_mₑ": {"in the ab plane": 0.15, "along c": 0.16}, "electron_density_of_states_mass_mₑ": 0.15, "effective_density_of_conduction_states_at_300_K_per_cm3": 1.5e+18, "conduction_bottom_at": "Γ", "distance_to_the_next_conduction_band_eV": 0.58, "hole_mass_mₑ": 0.59, "hole_masses_by_direction_mₑ": {"in the ab plane": 0.45, "along c": 1.6}, "hole_density_of_states_mass_mₑ": 3.0, "effective_density_of_valence_states_at_300_K_per_cm3": 1.3e+20, "valence_top_at": "near k = (0.13, 0, 0)", "distance_to_the_next_valence_band_eV": 0.0}, "structure": {"origin_choice": 2, "cell": {"a": 4.615, "c": 7.499}, "sites": [["Na", "2c", 0.25, 0.25, 0.3431], ["Li", "2a", 0.75, 0.25, 0], ["Po", "2c", 0.25, 0.25, 0.7699]], "relaxed_in": "r²SCAN+rVV10", "starting_structure": "a guess, made by putting other elements into another crystal's structure, with its cell estimated from like compounds, by learned potentials and a fit to DFT's volumes"}, "ground_state": {"method": "r²SCAN+rVV10", "program": "dft", "energy_above_hull_meV_per_atom": 0, "magnetic_order": "none"}, "notes_on_the_results": {"notes": ["The valence band comes within 0.02 eV of its top at Γ too."], "on_the_method": {"known_error": "Spin–orbit coupling takes much of this crystal's gap, so these masses can be far off, which our tests don't cover."}}, "run_times": {"this_property": ["r²SCAN+rVV10 single point with band energies, 3 runs (6 atoms, 75 k-points): from 9 s (bands at 1 k-point) to 28 s (bands at 161 k-points) on 4 vCPUs (Intel Xeon), summing to 49 s.", "r²SCAN+rVV10 single point with band energies, 4 runs (6 atoms, 75 k-points): from 5 s (bands at 254 k-points) to 12 s (bands at 255 k-points) on 16 vCPUs, summing to 35 s.", "BoltzTraP2, band interpolation and Boltzmann transport (6 atoms, 4 bands, 688 irreducible k-points): 23 s on 4 vCPUs (Intel Xeon).", "Together these used 14 vCPU-minutes."]}}